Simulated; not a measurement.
{"subject": "Diffusion of one In adatom at a B step (with a triangular microfacet) of Mg(0001)", "series": ["Adatoms at a B step (with a triangular microfacet) of Mg(0001), in which the adatom changes", "In adatoms at a B step (with a triangular microfacet) of metals' close-packed faces, in which the substrate's metal changes"], "substrate": "The cell has Mg₁₀₈ and one adatom, in 9.53 × 22.60 Å at 90°, and is 26.6 Å high. It was cut from the hcp crystal (a = 3.177 Å in r²SCAN+rVV10, and r²SCAN+rVV10's c/a of 1.618), with close-packed rows along x, and its lowest 54 atoms are held. The slab is the vicinal (1 0 -1 8) face, whose straight steps have no kinks and lie only four or five rows apart. The clean slab was relaxed in each semilocal method, also from one random shake, which found nothing lower by over 0.02 eV. No other reconstruction was tried, whatever the real face does.", "method": {"r²SCAN+rVV10": "Plane-wave PAW in the DFT code, with a cutoff of 450 eV (the middle of a smooth one), 4 × 2 k-points shifted off Γ, Gaussian smearing of 0.15 eV extrapolated to zero, and a dipole correction. Sites and saddles were run without spin, unless a test of each found a lower magnetic state. Each site and saddle is converged to 0.03 eV/Å on DFT's own forces, and each saddle's DFT curvature along its path is negative or nearly zero, unless a doubt says otherwise. Forces had an SCF tolerance of 1e-6 eV an atom, which is looser than the default. Each energy had the default, and the program's search for lower electronic states.", "PBEsol": "Converged in the same way at its own lattice constant (-0.0%), with a cutoff of 420 eV. Its points began at r²SCAN+rVV10's, and it had no search of its own for other sites or paths.", "RPBE": "Converged in the same way at its own lattice constant (+1.7%), with a cutoff of 420 eV. Its points began at r²SCAN+rVV10's, and it had no search of its own for other sites or paths.", "search": "The learned potential PET-MAD-S v1.6.0, corrected to this case's 25 r²SCAN+rVV10 points, proposed the structures. From 23 unlike places it found 5 sites and traced 3 paths between sites, and 2 exchanges with one surface atom, of which DFT followed the lowest if it came within about 0.6 eV of the hops. Every energy here is DFT's, but which sites a saddle joins, and the stability of each point in other directions, rest on that corrected potential.", "left_out": "The energies have no zero-point or thermal part, and no spin–orbit coupling. The cell is neutral, and the surface has no defects but those named."}, "known_errors": ["Against 5 measured barriers along steps, r²SCAN+rVV10's median error is 35% (0.27 eV), and against 10 measured Ehrlich–Schwoebel barriers it is 0.15 eV (120% of their mean size), with 0.68 eV the worst. PBEsol's are 39% and 136%, and RPBE's 30% and 98%. Always guessing the median measured value would err by 18% and 0.05 eV (44%), so both miss our marks. It was noticed afterwards that one measured descent probably counts from a trap at the step's brink. Counted so, r²SCAN+rVV10's median error falls to 0.10 eV (85%), which still misses. Real steps have kinks, at which descent can be easier. On flat faces, mostly of metals, r²SCAN+rVV10's barriers have a median error of 26% against 87 measurements, which misses our mark of 20%.", "Against 26 measured adsorption energies of metal atoms, nearly all on metals, r²SCAN+rVV10's median error is 26% (0.53 eV; always guessing the measured median gives 15%), and it binds too strongly in 21. That misses our mark of 10%.", "A harder search from other starts, begun on another potential, was made for 7 random cases of this sort (1 slower one had not ended, and may do worse). It changed none of 27 barriers by over 0.03 eV, and 1 more had a value in only one of the searches. Rearranged structures are only met by chance, and it met one over 0.1 eV below the usual search's lowest in none of those cases.", "In 4 random cases at steps, one more layer with a finer k-mesh and more vacuum changed barriers by a mean of 0.02 eV (4% of their mean size) and at most 0.05 eV, and adsorption energies by a mean of 0.01 eV (1% or less of their mean size) and at most 0.01 eV. It changed one case's Ehrlich–Schwoebel barriers by more, from +0.09 to -0.06 eV by a hop, and from -0.07 to -0.16 by exchange. Wider terraces weren't tried. "], "meanings": "An adsorption energy is from the clean slab and the free atom, and is negative where the atom binds. The terrace's hop runs along the step, between the first and second rows behind the edge's own. A barrier for descending counts from the lowest site at the brink, or from the terrace's if the brink has none. An Ehrlich–Schwoebel barrier is the descent's saddle less that of the terrace's hop. In an exchange the adatom takes the place of an atom of the edge, and pushes it out to the step's foot. Exchange on the terrace and along the foot isn't covered, though on some (100) faces it is the terrace's easier move.", "energies_eV": {"barrier for hopping along the step's foot": {"r²SCAN+rVV10": 0.2, "PBEsol": 0.197, "RPBE": 0.155}, "barrier for descending by a hop": {"r²SCAN+rVV10": 0.393, "PBEsol": 0.404, "RPBE": 0.288}, "barrier for descending by exchange": {"r²SCAN+rVV10": 0.025, "PBEsol": 0.009, "RPBE": 0.066}, "adsorption energy at the step's foot": {"r²SCAN+rVV10": -2.816, "PBEsol": -2.882, "RPBE": -2.202}}, "not_found": ["r²SCAN+rVV10 has no barrier for hopping on the terrace, as its search found no stable site or no path for that."], "agreement_between_methods": ["The barrier for hopping along the step's foot spans 0.045 eV among these 3 methods, or 24% of their mean size.", "The adsorption energy at the step's foot spans 0.680 eV among these 3 methods, or 26% of their mean size.", "Of descent by a hop and descent by exchange, descent by exchange is lower in r²SCAN+rVV10, PBEsol and RPBE.", "They agree on the sign of each energy that more than one of them gives."], "rates_per_second": {"about": "At 25, 100, 250 and 400 °C, for crossing one copy of that saddle from the site that its barrier counts from, by transition-state theory with no tunnelling or recrossing. Every method takes r²SCAN+rVV10's prefactors, which treat the adatom alone, on a held slab, as a quantum harmonic oscillator. The prefactors haven't been checked against measurements, and an error of 0.1 eV in a barrier changes a rate 49-fold at 25 °C and 5.6-fold at 400 °C.", "hopping along the step's foot": {"prefactor": "1.6e12, 1.6e12, 1.6e12, 1.6e12 (from vibrations of 1.6, 2.2 and 2.7 THz at the site, and 2.0 and 3.0 THz across the saddle)", "note": "The barrier is under 3 kT from 400 °C in RPBE. The motion is then no longer by separate hops, and the rate is only a scale.", "r²SCAN+rVV10": "6.5e8, 3.1e9, 1.8e10, 5.0e10", "PBEsol": "7.3e8, 3.4e9, 2.0e10, 5.2e10", "RPBE": "3.7e9, 1.3e10, 5.0e10, 1.1e11", "fastest_over_slowest": "5.8, 4.1, 2.7, 2.2"}, "descending by a hop": {"prefactor": "7.0e11, 7.0e11, 7.0e11, 7.0e11 (from vibrations of 0.6, 1.5 and 2.1 THz at the site, and 1.3 and 2.1 THz across the saddle)", "r²SCAN+rVV10": "1.6e5, 3.5e6, 1.1e8, 8.0e8", "PBEsol": "1.0e5, 2.5e6, 9.0e7, 6.6e8", "RPBE": "9.5e6, 9.0e7, 1.2e9, 4.9e9", "fastest_over_slowest": "91, 37, 13, 7.4"}, "descending by exchange": {"prefactor": "1.6e12, 1.6e12, 1.6e12, 1.6e12 (assumed to be that for hopping along the step's foot, so these rates may be tenfold off or more)", "note": "The barrier is under 3 kT from 25 °C in r²SCAN+rVV10, PBEsol and RPBE. The motion is then no longer by separate hops, and the rate is only a scale.", "r²SCAN+rVV10": "5.9e11, 7.2e11, 9.0e11, 1.0e12", "PBEsol": "1.1e12, 1.2e12, 1.3e12, 1.3e12", "RPBE": "1.2e11, 2.0e11, 3.6e11, 5.0e11", "fastest_over_slowest": "9.2, 5.9, 3.5, 2.7"}}, "sites_and_saddles_in_r²SCAN+rVV10": {"site at the brink": {"nearest_neighbours_A": "1 Mg at 2.96, 1 Mg at 2.98, 1 Mg at 3.36, 1 Mg at 3.52", "distance_beyond_the_edge's_row_A": -1.42, "height_over_the_edge's_row_A": 2.35, "most_displaced_atom_of_the_slab": "Mg, by 0.20 Å", "adatom's_Hirshfeld_moment_muB": 0.0, "change_in_the_work_function_eV": 0.11, "atoms_around_the_adatom_A": "In 0.00 0.00 0.00; Mg -0.92 -0.78 -2.70; Mg 0.76 2.10 -1.97; Mg 2.23 -0.70 -2.41; Mg -2.35 1.83 -1.87; Mg 0.70 -3.40 -3.12"}, "saddle of the descent by a hop": {"nearest_neighbours_A": "2 Mg at 2.99", "distance_beyond_the_edge's_row_A": 1.15, "height_over_the_edge's_row_A": 2.15, "most_displaced_atom_of_the_slab": "Mg, by 0.08 Å", "adatom's_Hirshfeld_moment_muB": 0.23, "cell's_moment_muB": 0.24, "change_in_the_work_function_eV": 0.02, "adatom's_rough_share_of_the_motion_along_the_path": 0.97, "atoms_around_the_adatom_A": "In 0.00 0.00 0.00; Mg -1.65 -0.63 -2.41; Mg 1.65 -0.63 -2.41; Mg 0.00 -3.24 -2.90; Mg 0.00 0.91 -4.55; Mg -4.76 -0.61 -2.33"}, "saddle of the descent by exchange": {"nearest_neighbours_A": "1 Mg at 2.86, 1 Mg at 2.92, 1 Mg at 3.14, 1 Mg at 3.34", "distance_beyond_the_edge's_row_A": -1.15, "height_over_the_edge's_row_A": 2.02, "most_displaced_atom_of_the_slab": "Mg, by 0.65 Å", "adatom's_Hirshfeld_moment_muB": 0.0, "change_in_the_work_function_eV": 0.09, "adatom's_rough_share_of_the_motion_along_the_path": 0.42, "atoms_around_the_adatom_A": "In 0.00 0.00 0.00; Mg -0.62 2.22 -1.69; Mg 1.16 -1.20 -2.40; Mg -2.03 -1.02 -2.17; Mg 2.48 1.51 -1.64; Mg -3.69 1.58 -1.69"}, "site at the step's foot": {"nearest_neighbours_A": "1 Mg at 2.98, 3 Mg at 3.00, 1 Mg at 3.01", "distance_beyond_the_edge's_row_A": 2.56, "height_over_the_edge's_row_A": -0.18, "most_displaced_atom_of_the_slab": "Mg, by 0.20 Å", "adatom's_Hirshfeld_moment_muB": 0.0, "change_in_the_work_function_eV": 0.07, "atoms_around_the_adatom_A": "In 0.00 0.00 0.00; Mg 0.00 -1.05 -2.79; Mg 1.58 -2.53 -0.37; Mg -1.59 -2.52 -0.37; Mg -1.59 1.66 -1.93; Mg 1.59 1.66 -1.94; Mg 3.16 -0.98 -2.58; Mg -3.16 -0.98 -2.58"}, "saddle along the step's foot": {"nearest_neighbours_A": "1 Mg at 2.83, 1 Mg at 2.84, 2 Mg at 3.22", "distance_beyond_the_edge's_row_A": 2.57, "height_over_the_edge's_row_A": -0.14, "most_displaced_atom_of_the_slab": "Mg, by 0.29 Å", "adatom's_Hirshfeld_moment_muB": 0.0, "change_in_the_work_function_eV": 0.05, "adatom's_rough_share_of_the_motion_along_the_path": 0.86, "atoms_around_the_adatom_A": "In 0.00 0.00 0.00; Mg 0.00 -2.81 -0.34; Mg 0.00 1.82 -2.19; Mg 1.56 -1.00 -2.63; Mg -1.56 -1.00 -2.63; Mg 3.14 -2.51 -0.42; Mg 3.15 1.63 -1.94; Mg -3.15 -2.51 -0.42; Mg -3.16 1.63 -1.94"}}, "clean_surface": {"work_function_eV": {"r²SCAN+rVV10": 3.8, "PBEsol": 3.73, "RPBE": 3.61}}, "free_atom": {"moment_muB": {"r²SCAN+rVV10": 1.0, "PBEsol": 1.0, "RPBE": 1.0}}, "run_times": ["r²SCAN+rVV10 relaxation of a bulk metal in the DFT code (2 atoms): 15 s on 8 vCPUs (AMD EPYC).", "r²SCAN+rVV10 relaxation of a clean slab (108 atoms): 522 s on 16 vCPUs (AMD EPYC).", "search for sites and paths on the learned potential PET-MAD-S v1.6.0 (109 atoms): 195 s on 8 vCPUs (Intel Xeon).", "r²SCAN+rVV10 single points that steer the search in the DFT code, 5 runs (109 atoms): 13 to 20 s each on one H100.", "search for sites and paths on the learned potential PET-MAD-S v1.6.0, corrected to the DFT points so far, 4 runs (109 atoms): 174 to 690 s each on 8 vCPUs (AMD EPYC, Intel Xeon).", "r²SCAN+rVV10 points that settle a minimum, and its search for lower states, in the DFT code, 3 runs (109 atoms): 36 s each on one H100.", "r²SCAN+rVV10 points that settle a saddle, and its search for lower states, in the DFT code, 3 runs (109 atoms): 35 to 68 s each on one H100.", "r²SCAN+rVV10 single point of a clean slab, with the search for lower states, in the DFT code (108 atoms): 567 s on 16 vCPUs (Intel Xeon).", "r²SCAN+rVV10 states of a free atom in the DFT code (1 atoms): 169 s on 8 vCPUs (AMD EPYC).", "r²SCAN+rVV10 single points for the adatom's vibrations in the DFT code, 4 runs (109 atoms): 20 to 45 s each on one H100.", "PBEsol relaxation of a bulk metal in the DFT code (2 atoms): 7 s on 8 vCPUs (AMD EPYC).", "PBEsol relaxation of a clean slab, 2 runs (108 atoms): 67 to 362 s each on 16 vCPUs (AMD EPYC 9755, Intel Xeon Platinum 8488C).", "PBEsol single point of a clean slab, with the search for lower states, in the DFT code (108 atoms): 469 s on 16 vCPUs (AMD EPYC 9755).", "PBEsol states of a free atom in the DFT code (1 atoms): 49 s on 8 vCPUs (AMD EPYC).", "PBEsol points that settle a minimum, and its search for lower states, in the DFT code, 2 runs (109 atoms): 22 to 25 s each on one H100.", "PBEsol points that settle a saddle, and its search for lower states, in the DFT code, 3 runs (109 atoms): 29 to 33 s each on one H100.", "RPBE relaxation of a bulk metal in the DFT code (2 atoms): 7 s on 8 vCPUs (AMD EPYC).", "RPBE relaxation of a clean slab, 2 runs (108 atoms): 47 to 486 s each on 16 vCPUs (AMD EPYC 9755, Intel Xeon Platinum 8488C).", "RPBE single point of a clean slab, with the search for lower states, in the DFT code (108 atoms): 495 s on 16 vCPUs (AMD EPYC 9755).", "RPBE states of a free atom in the DFT code (1 atoms): 86 s on 8 vCPUs (AMD EPYC).", "RPBE points that settle a minimum, and its search for lower states, in the DFT code, 2 runs (109 atoms): 24 to 59 s each on one H100.", "RPBE points that settle a saddle, and its search for lower states, in the DFT code, 3 runs (109 atoms): 30 to 34 s each on one H100."]}